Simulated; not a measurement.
{"what": "Modifying a surface, as before an etch: added I, on bare NbN(100)", "coverage": "2 I atoms in the cell, which is 2.6 per nm², or 1/4 for each (1×1) cell of the unreconstructed face", "series": "The coverage changes, through 1, 2, 4, 6 and 8 in the cell.", "method": "Plane-wave PAW DFT in our DFT code, with a smooth cutoff centred on 570 eV, a shifted 4×4 mesh, a dipole correction, and Gaussian smearing of 0.2 eV, extrapolated to zero. Slabs and gases were relaxed in r²SCAN+rVV10. RPBE and rev-vdW-DF2 are single points on the r²SCAN+rVV10 structures and lattice, and of those only rev-vdW-DF2 has dispersion. The cell keeps the untreated lattice, so a modified layer can be strained. Energies have no zero-point, thermal or spin–orbit terms, and none is a barrier. Each slab's energy had a search for lower electronic states, spin-polarised ones included. Each gas is the lowest of a few shapes, in each functional's own lowest spin, which needn't be the measured ground state.", "starting_surface": "Nb₃₂N₃₂, over 77.5 Å². The slab was cut from the bulk crystal, with 4 atomic layers. The lowest 2 are held at the bulk's places.", "search": "Basin hopping with short anneals, on the learned potentials PET-MAD-XS and PET-MAD-S (1.6), which have no spin, tried 6,580 structures, with the added atoms on the surface, in its bonds and beneath it. The lowest structures with other added elements were also tried here, first on a learned potential. The surface's own atoms could move, but none was added or lost. A structure didn't count if a molecule had come off, if two like added atoms had bonded, if one lay among the held atoms, or if it stood over 6 Å above the starting top. DFT calculated 10 of them and relaxed 3, with PET-MAD-S choosing the optimiser's steps. DFT ranked them without spin, apart from the few that had a search for lower states. The lowest in this cell needn't be the real surface's form, nor one that it can reach.", "known_errors": "This surface's values haven't been checked against measurements. On elemental metals, r²SCAN+rVV10 overbound 14 measured adatoms by a mean 12% of their bonds (0.41 eV), and RPBE erred by 5%. Against nine measured enthalpies of reactions among main-group gases, the bare electronic energies were off by a mean 2% (0.16 eV) in r²SCAN+rVV10, 8% in RPBE, 5% in rev-vdW-DF2 and 2% in HSE06. Against four of tungsten's fluorides, which also lack spin–orbit coupling, r²SCAN+rVV10 overbound by a mean 7% (0.9 eV). Removal energies haven't been checked against measurements, and aren't etch rates. They can jump by several eV between coverages, with how well the hole heals. Of about 1,600 whose remaining atoms another calculation also reached, a fifth were over 10% lower with the rest in its lowest known form. RPBE's removal energies can be far below the others'. In one test each on Si, TiN and HfO₂, relaxing the slabs in RPBE at its own volume raised them by 1, 5 and 19% (up to 0.65 eV), which closed under a fifth of that difference. A second search, twice as hard and from another seed, ended over 0.05 eV a cell above or below the first in 3 of 78 plain overlayers, and in 33 of 76 rebuilt layers. Those 33 differed by a median 3% of the mean reaction energy (0.04 eV), and four by over 10%. On the same structures and one k-point, VASP differed from our DFT code by a mean 0.7% in both 173 reaction energies (0.01 eV) and 100 removal energies (0.03 eV).", "lowest_structure_in_r²SCAN+rVV10": "The added atoms lie on the surface, and break none of its back bonds.", "reaction_energies_eV (negative is downhill)": [{"reaction": "1/2 I₂(g) → I(surface)", "mean_from_the_starting_surface": {"r²SCAN+rVV10": -2.01, "RPBE": -1.34, "rev-vdW-DF2": -1.76}, "methods_on_its_sign": "they agree", "mean_from_1_to_2_in_the_cell": {"r²SCAN+rVV10": -1.91, "RPBE": -1.24, "rev-vdW-DF2": -1.69}}, {"reaction": "I(g) → I(surface)", "mean_from_the_starting_surface": {"r²SCAN+rVV10": -3.05, "RPBE": -2.34, "rev-vdW-DF2": -2.88}, "methods_on_its_sign": "they agree"}, {"reaction": "HI(g) → I(surface) + 1/2 H₂(g)", "mean_from_the_starting_surface": {"r²SCAN+rVV10": -1.96, "RPBE": -1.3, "rev-vdW-DF2": -1.75}, "methods_on_its_sign": "they agree"}], "taking_off_an_atom": {"about": "The energy to take one atom of the surface into the gas, alone or with ligands from within 5 Å. PET-MAD-S ranked up to 12 unlike atoms that have enough within that reach, mostly with only their own and the nearest others, and DFT relaxed what the easiest of those left behind. That had no further search, so each value is an upper bound on its reaction's energy in this cell. A lone atom was taken from a modified site. Bonds and moves are net changes, since a like atom can drop into the hole. Only these products were tried.", "from_this_surface": [{"leaves_as": "NbI(g)", "its_unpaired_electrons_in_r²SCAN+rVV10": 4, "energy_eV": {"r²SCAN+rVV10": 8.01, "RPBE": 6.73, "rev-vdW-DF2": 8.57}, "methods_on_the_sign": "they agree", "bonds_cut": {"Nb–N": 5}, "its_ligands": "It had 1 of its 1 ligand already.", "atoms_tried": 3, "largest_move_of_the_rest_Å": 0.21}], "from_the_starting_surface": [{"leaves_as": "Nb(g)", "its_unpaired_electrons_in_r²SCAN+rVV10": 5, "energy_eV": {"r²SCAN+rVV10": 8.64, "RPBE": 7.92, "rev-vdW-DF2": 9.38}, "methods_on_the_sign": "they agree", "bonds_cut": {"Nb–N": 5}, "atoms_tried": 1, "largest_move_of_the_rest_Å": 0.2}]}, "the_modified_layer": {"about": "All in r²SCAN+rVV10, as means over each group. For the surface's own atoms, two numbers are the values before and after the modification. Bonds are judged by distance. A back bond joins two of the starting surface's atoms, other than H and terminal groups, and counts as broken once it's 25% longer or another atom has gone into it. ICOHP (more negative for a stronger covalent bond, and not a bond energy) and the bond order ICOBI come from our DFT code's own, still provisional projection, and compare only between bonds of the same elements. Bader's charges are left out where their basins are in doubt. Löwdin's depend on the projection, and show only trends.", "added_atoms": [{"atoms": "2 I, bonded to 1 Nb", "height_over_those_Å": 2.8, "Bader_charge_e": -0.55, "Löwdin_charge_e": -0.34, "I–Nb": {"length_Å": 2.804, "ICOHP_eV": -3.26, "ICOBI": 0.68}}], "lowest_and_highest_added_atom_over_the_starting_top_Å": [2.65, 2.65], "mean_distance_to_the_nearest_like_added_atom_Å": {"I": 6.22}, "the_surface's_atoms": [{"atoms": "2 Nb, bonded to 1 I of the added atoms", "rise_Å": 0.16, "Bader_charge_e": [1.81, 1.89], "change_of_Löwdin_charge_e": -0.03, "back_bonds_an_atom": {"before": 5.0, "kept": 5.0}, "kept_back_bonds": {"to": "N", "length_Å": [2.19, 2.226], "ICOHP_eV": [-3.76, -3.37], "ICOBI": [0.57, 0.492]}}], "broken_back_bonds_in_the_cell": 0}, "levels_eV": {"work_function_before_and_after": {"r²SCAN+rVV10": [3.18, 5.39], "RPBE": [3.0, 5.17], "rev-vdW-DF2": [3.56, 5.48]}, "its_change": {"r²SCAN+rVV10": 2.22, "RPBE": 2.17, "rev-vdW-DF2": 1.93}}, "other_structures": {"others_that_r²SCAN+rVV10_relaxed_to_within_0.01_to_0.2_eV_a_cell": 0, "some_with_other_sites_or_bonds (which needn't be the next lowest)": [{"r²SCAN+rVV10_energy_above_this_one_eV_a_cell": 0.31, "added_atoms": "2 I bonded to 2 Nb. Broken bonds of the surface's own: 0."}]}, "structure": {"about": "Relaxed in r²SCAN+rVV10, in Cartesian Å, and without its 32 deepest atoms.", "cell": [[8.805, 0.0, 0.0], [0.0, 8.805, 0.0], [0.0, 0.0, 26.0]], "added": ["I 2.25 2.21 11.41", "I 6.65 6.61 11.41"], "others": ["N 2.18 4.43 8.71", "N 6.58 0.03 8.71", "N 0.03 6.58 8.69", "N 4.43 2.18 8.68", "N 8.79 2.18 8.68", "N 4.39 6.59 8.68", "N 6.59 4.39 8.66", "N 2.18 8.79 8.66", "Nb 2.25 2.27 8.61", "Nb 6.65 6.67 8.61", "Nb 8.78 8.79 8.47", "Nb 4.38 4.39 8.47", "Nb 8.76 4.36 8.47", "Nb 4.36 8.76 8.47", "Nb 2.19 6.58 8.46", "Nb 6.60 2.18 8.46", "Nb 2.33 4.28 6.48", "Nb 8.72 2.34 6.48", "Nb 4.31 6.75 6.48", "Nb 6.73 8.69 6.48", "Nb 8.68 6.73 6.47", "Nb 4.28 2.33 6.47", "Nb 6.75 4.31 6.47", "Nb 2.35 8.72 6.47", "N 2.10 6.51 6.41", "N 6.50 2.10 6.41", "N 4.53 4.53 6.40", "N 0.13 0.13 6.40", "N 2.10 2.10 6.40", "N 6.50 6.50 6.40", "N 0.14 4.54 6.39", "N 4.54 0.14 6.39"]}, "run_times": ["r²SCAN+rVV10 relaxation of the starting surface in our DFT code, with other functionals' single points (64 atoms): 2,398 s on 16 vCPUs (Intel Xeon).", "r²SCAN+rVV10 relaxations of a gas in our DFT code, with other functionals' single points, 6 runs (1 to 2 atoms): 29 to 4,399 s each on 8 vCPUs (AMD EPYC, AMD EPYC 9755).", "relaxations with the treatment undone, on the learned potential PET-MAD-S (1.6): 26 s on 32 vCPUs (Intel Xeon 6975P-C).", "r²SCAN+rVV10 relaxations of the surfaces that products leave behind, in our DFT code, with other functionals' single points, 2 runs (63 to 64 atoms): 1,065 to 1,122 s each on 32 vCPUs (AMD EPYC 9755, Intel Xeon 6975P-C).", "basin hopping on the learned potentials PET-MAD-XS and PET-MAD-S (1.6), 2 runs (66 atoms): 630 to 685 s each on 16 vCPUs (AMD EPYC, Intel Xeon).", "r²SCAN+rVV10 relaxations of a coverage's candidates in our DFT code, with other functionals' single points (66 atoms): 2,058 s on 32 vCPUs (AMD EPYC 9755).", "relaxations with a learned potential, and not DFT (66 atoms): 2 s on one shared H100.", "a look for atoms to remove, on the learned potential PET-MAD-S (1.6): 29 s on 32 vCPUs (AMD EPYC 9755)."]}